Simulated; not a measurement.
{"formula": "Y7Au2Se2", "space_group": "Imm2", "property": "relaxed structure and formation energy", "method": {"name": "r²SCAN", "program": "our DFT code", "known_error": "On alloys and other crystals with few anions or none in our tests, it missed measured formation enthalpies by 0.05 eV per atom and volumes by 1.5% on average. Its competing phases and elements may have used any of our builds. Put on one zero, their energies agreed within 0.13 meV per atom in nine of ten, but about one magnetic run in fifty ended in another state."}, "notes": ["A learned potential took the relaxation's first steps, and DFT finished it. No distortion of lower symmetry was looked for, except any that an order of spins or orbitals brings, so the crystal may be unstable against one.", "The values with spin–orbit coupling rest on a further run, with no atom moved and the spins started along c. All the others leave it out. In our tests on six compounds, our DFT code and VASP differed by 0.01 eV per atom on average in the coupling's effect on the formation energy.", "The hull is built from a list of measured and predicted phases of these elements, in the same method. Most of those were relaxed by a learned potential and then loosely by DFT, which in a few left the potential's cell as it was.", "In our tests the cohesive energies of 22 transition metals missed by 0.4 eV per atom on average, and a compound carries its elements' errors in proportion.", "The states at the Fermi level are averaged over about 0.1 eV.", "A label such as Y1 counts that element's sites, in the structure's order.", "The formation energy is relative to hcp Y (ferromagnetic in r²SCAN, unlike the real metal; the moments lower that metal by about 40 meV per Y atom), fcc Au and trigonal Se.", "Our list of phases has no other structure of this formula, so none was compared."], "caution": "Some of these results are doubtful; see the notes after them.", "structure": {"cell": {"a": 3.969, "b": 15.224, "c": 9.593}, "sites": [["Y", "2a", 0, 0, 0], ["Y", "4d", 0, 0.1172, 0.4054], ["Y", "4d", 0, 0.3165, 0.6122], ["Y", "4d", 0, 0.367, 0.2481], ["Au", "4d", 0, 0.2393, 0.9092], ["Se", "2a", 0, 0, 0.6563], ["Se", "2b", 0, 0.5, 0.7522]], "relaxed_in": "r²SCAN", "before_relaxation": {"source": "a calculated one, made by putting other elements into a structure from the Materials Project or the Crystallography Open Database and relaxing it with the learned potential PET-OMat", "space_group": "Imm2", "cell": {"a": 3.968, "b": 15.23, "c": 9.561}, "sites": [["Y", "2a", 0, 0, 0], ["Y", "4d", 0, 0.1168, 0.3974], ["Y", "4d", 0, 0.3168, 0.6057], ["Y", "4d", 0, 0.3694, 0.2399], ["Au", "4d", 0, 0.2387, 0.9037], ["Se", "2a", 0, 0, 0.6461], ["Se", "2b", 0, 0.5, 0.7451]]}}, "values": {"formation_energy_eV_per_atom": -1.091, "energy_above_hull_meV_per_atom": 37, "cohesive_energy_eV_per_atom": 4.79, "band_gap_eV": 0.0, "states_at_fermi_level_per_eV_per_atom": 0.56, "unenhanced_sommerfeld_coefficient_mJ_per_K2_per_mol_of_atoms": 1.33, "density_g_per_cm3": 6.73, "volume_Å3_per_atom": 26.35, "magnetic_order": "ferromagnetic", "kind_of_order_is_decided_in_this_method": false, "net_moment_μB_per_formula_unit": 2.7, "formation_energy_with_spin_orbit_eV_per_atom": -1.11, "band_gap_with_spin_orbit_eV": 0.0, "states_at_fermi_level_with_spin_orbit_per_eV_per_atom": 0.58, "dimensions_of_bonding": 3, "is_polar": true, "nearest_neighbours_Å": {"Y–Au": 2.91, "Y–Se": 2.97}, "neighbours": {"Y1": "3 Se (2 at 3.13 and 1 at 3.30 Å), 10 Y (4 at 3.59, 4 at 3.73 and 2 at 3.97 Å) and 2 Au at 3.75 Å", "Y2": "2 Au at 2.95 Å, 3 Se (1 at 3.00 and 2 at 3.05 Å) and 6 Y at 3.57 to 3.85 Å", "Y3": "3 Au (2 at 2.91 and 1 at 3.08 Å), 1 Se at 3.10 Å and 8 Y at 3.58 to 3.67 Å", "Y4": "2 Se at 2.97 Å, 3 Au (2 at 2.99 and 1 at 3.79 Å) and 7 Y at 3.58 to 3.85 Å", "Au": "9 Y (7 at 2.91 to 3.08 and 2 at 3.75 to 3.79 Å)", "Se1": "7 Y (4 at 2.97, 2 at 3.00 and 1 at 3.30 Å)", "Se2": "8 Y (4 at 3.05, 2 at 3.10 and 2 at 3.13 Å)"}, "shortest_distances_of_other_pairs_Å": {"Au–Au": 3.97}, "lowest_mixture_of_other_formulas": [{"formula": "Y2Au", "space_group": "Pnma", "share_of_atoms": 0.436, "formation_energy_eV_per_atom": -0.709, "structure_is_from": "the Materials Project"}, {"formula": "Y6AuSe5", "space_group": "C2/m", "share_of_atoms": 0.436, "formation_energy_eV_per_atom": -1.874, "structure_is_from": "Alexandria"}, {"formula": "Y", "share_of_atoms": 0.127}], "energy_above_that_mixture_meV_per_atom": 37}, "notes_on_the_results": {"notes": ["Through its 1 to 3 Se, each Y shares a face with 0 to 1 Y, edges with 0 to 2 Y, and corners with 7 to 16 Y (Y–Se–Y 70 to 145°). That count leaves out Au.", "The magnetic order is undecided, since the lowest states are too close to rank with confidence. DFT often gives a metal weak moments that the real one lacks, so this one's may not be real."]}, "run_times": {"relaxation_and_ground_state": ["The learned potential PET-MAD, first guess at the structure, which DFT may not use (11 atoms): 11 s on 4 vCPUs (AMD EPYC).", "Our DFT code, r²SCAN single point, 5 runs (11 atoms): from 23 s (135 k-points, light settings) to 82 s (135 k-points, spin-polarised, light settings) on 4 vCPUs (AMD EPYC), summing to 4.9 min.", "Our DFT code, r²SCAN single point, 13 runs (spin-polarised): from 20 s (11 atoms, 160 k-points, light settings) to 2.5 min (22 atoms, 80 k-points, light settings) on 16 vCPUs (AMD EPYC), summing to 18 min.", "Our DFT code, r²SCAN relaxation, 3 runs (spin-polarised): from 55 s (11 atoms, 144 k-points, 6 steps) to 66 s (22 atoms, 72 k-points, 5 steps) on 16 vCPUs (AMD EPYC), summing to 3.0 min.", "Our DFT code, r²SCAN single point with band energies (11 atoms, 320 k-points, bands at 160 k-points, spin-polarised): 80 s on 16 vCPUs (AMD EPYC).", "Our DFT code, r²SCAN single point with density of states (11 atoms, 81 k-points, 648-point k-mesh for the density of states, spin-polarised): 34 s on 16 vCPUs (AMD EPYC).", "Our DFT code, r²SCAN+SOC single point with density of states (11 atoms, 81 k-points, 648-point k-mesh for the density of states): 94 s on 16 vCPUs (AMD EPYC).", "Together these used 6.8 vCPU-hours."]}}